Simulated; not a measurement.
{"formula": "Ti5Ga2Si2", "space_group": "Cmce", "property": "relaxed structure and formation energy", "method": {"name": "r²SCAN", "program": "dft", "known_error": "On alloys and other crystals with few anions or none in our tests, it missed measured formation enthalpies by 0.05 eV per atom and volumes by 1.5% on average. Its competing phases and elements may have used any of our builds. Put on one zero, their energies agreed within 0.13 meV per atom in nine of ten, but about one magnetic run in fifty ended in another state."}, "notes": ["A learned potential took the relaxation's first steps, and DFT finished it. No distortion of lower symmetry was looked for, except any that an order of spins or orbitals brings, so the crystal may be unstable against one.", "The hull is built from a list of measured and predicted phases of these elements, in the same method. Most of those were relaxed by a learned potential and then loosely by DFT, which in a few left the potential's cell as it was.", "In our tests the cohesive energies of 22 transition metals missed by 0.4 eV per atom on average, and a compound carries its elements' errors in proportion.", "The states at the Fermi level are averaged over about 0.1 eV.", "A label such as Ti1 counts that element's sites, in the structure's order.", "The formation energy is relative to ω-Ti (lower in r²SCAN than its usual form), α-Ga and diamond Si.", "Our list of phases has no other structure of this formula, so none was compared."], "caution": "Some of these results are doubtful; see the notes after them.", "values": {"formation_energy_eV_per_atom": -0.618, "energy_above_hull_meV_per_atom": 68, "cohesive_energy_eV_per_atom": 4.89, "band_gap_eV": 0.0, "states_at_fermi_level_per_eV_per_atom": 0.71, "unenhanced_sommerfeld_coefficient_mJ_per_K2_per_mol_of_atoms": 1.67, "density_g_per_cm3": 5.04, "volume_Å3_per_atom": 15.91, "magnetic_order": "none", "dimensions_of_bonding": 3, "is_polar": false, "nearest_neighbours_Å": {"Si–Si": 2.38, "Ti–Si": 2.5, "Ti–Ga": 2.62}, "neighbours": {"Ti1": "4 Si (2 at 2.62 and 2 at 2.64 Å), 2 Ga at 2.74 Å and 8 Ti at 2.97 Å", "Ti2": "3 Si (1 at 2.50, 1 at 2.63 and 1 at 2.65 Å), 3 Ga (1 at 2.62 and 2 at 2.68 Å) and 9 Ti at 2.97 to 3.49 Å", "Ga": "7 Ti (2 at 2.62, 4 at 2.68 and 1 at 2.74 Å)", "Si": "1 Si at 2.38 Å and 8 Ti at 2.50 to 2.65 Å"}, "shortest_distances_of_other_pairs_Å": {"Ga–Ga": 3.45, "Ga–Si": 3.79}, "lowest_mixture_of_other_formulas": [{"formula": "Ti5Si3", "space_group": "P6_3/mcm", "share_of_atoms": 0.593, "formation_energy_eV_per_atom": -0.802, "structure_is_from": "the Materials Project"}, {"formula": "TiGa", "space_group": "P4/mmm", "share_of_atoms": 0.222, "formation_energy_eV_per_atom": -0.527, "structure_is_from": "the Materials Project"}, {"formula": "Ti2Ga3", "space_group": "P4/m", "share_of_atoms": 0.185, "formation_energy_eV_per_atom": -0.507, "structure_is_from": "the Materials Project"}], "energy_above_that_mixture_meV_per_atom": 68}, "structure": {"cell": {"a": 12.877, "b": 6.701, "c": 6.64}, "sites": [["Ti", "4a", 0, 0, 0], ["Ti", "16g", 0.1298, 0.177, 0.3241], ["Ga", "8d", 0.213, 0, 0], ["Si", "8f", 0, 0.126, 0.6262]], "relaxed_in": "r²SCAN", "before_relaxation": {"source": "a calculated one from the Alexandria database", "space_group": "Cmce", "cell": {"a": 12.937, "b": 6.726, "c": 6.664}, "sites": [["Ti", "4a", 0, 0, 0], ["Ti", "16g", 0.1295, 0.1779, 0.3237], ["Ga", "8d", 0.2134, 0, 0], ["Si", "8f", 0, 0.1255, 0.6263]]}}, "notes_on_the_results": {"notes": ["In a separate calculation of its elastic constants at 0 K, a strain lowered the structure's energy, so it came out mechanically unstable. These values are for it undistorted.", "No lower state came from starting with parallel or opposed spins."]}, "run_times": {"relaxation_and_ground_state": ["The learned potential PET-MAD, first guess at the structure, which DFT may not use (18 atoms): 10 s on 4 vCPUs (AMD EPYC).", "r²SCAN single point, 2 runs (18 atoms): 31 s (144 k-points, light settings) and 44 s (36 k-points, spin-polarised) on 4 vCPUs (Intel Xeon).", "r²SCAN single point, 10 runs: from 13 s to 29 s (both of those: 18 atoms, 144 k-points, spin-polarised, light settings) on 16 vCPUs, summing to 3.3 min.", "r²SCAN relaxation (18 atoms, 128 k-points, 5 steps): 8 s on 16 vCPUs (AMD EPYC).", "r²SCAN single point with band energies (18 atoms, 144 k-points, bands at 137 k-points): 12 s on 16 vCPUs (AMD EPYC).", "Together these used 64 vCPU-minutes."]}}